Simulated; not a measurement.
{"material": "amorphous SiO₂/largely crystalline HfO₂ with an oxide layer of Tm, at 3.6×10¹⁴ cations/cm²", "family": "thinner and thicker dipole layers between amorphous silica and largely crystalline hafnia", "design": {"dopant": "Tm", "codopant": null, "share": 50, "cations": 4}, "added_cations_1e14_per_cm2": {"Tm": 3.63}, "method": "Learned potentials made this structure. NEP89 quenched the two films, and PET-MAD relaxed them, and then, with every mass set to 25 u, melted the middle of the stack at 5000 K, held it at 3200 K for 4.5 ps, cooled it to 1400 K in 9 ps and then to 100 K, and relaxed it. r²SCAN in our DFT code at 500 eV (PAW, Γ point, dipole correction) then relaxed it for up to 12 steps, towards 0.12 eV/Å. Atoms tagged 0 stayed where the potentials put them, and those tagged 2 moved as one body. The undoped stacks' and crystalline oxides' values were calculated beforehand in our DFT code, with the same PAW files. A threshold shift is the vacuum step of a blank, which is the same stack with a layer of HfO₂, less this stack's. The learned potential is poor for open 4f shells, so it melted Lu in place of Tm, and only the DFT relaxation tells the two apart. There Tm is trivalent, with its 4f electrons held in the core, so their levels are left out of the gap. The blank's layer has as many cations as this one. What HSE06 adds to the blank is taken from a blank with eight. No cell was tested for whether bonds still join the silica to the hafnia.", "check_against_measurements": "At this dose the method failed its check. With La, Al and Y, mean shifts from the blank were 0.165 V off, where predicting no shift gives 0.166, though the three came out in the measured order. From the stack with no layer, which wasn't the check's zero, they were 0.05 V off. The measured values were interpolated or scaled from other doses, and the other elements and quantities are unchecked at this one. No measured shift was compared for Tm.", "limits": "There is no silicon channel, gate metal or fixed charge, and the layer was put at the interface by hand. The potentials have no explicit long-range electrostatics. PET-MAD's energies favour large dipoles more than r²SCAN's do, so it probably exaggerates differences between layers. The slab's free faces can set its gap. The melt's height is fixed by an assumed volume for each oxide, which the added thickness mostly repeats.", "note": "This is one small glass. Its step scatters from glass to glass by 0.6 to 1.2 V, depending on the layer, so only the mean of many is a prediction. A state's shares are as our DFT code divides it among the atoms, and another division would give other shares.", "caution": "Some of these results are doubtful; see the notes after them.", "zero_of_the_shifts": "The blank only adds HfO₂ to HfO₂, which should shift nothing, yet its vacuum step lies 0.21 ± 0.05 V from that of the stack with no layer, for an unknown cause. So the zero of these shifts is unsure by about that much, and those from the blank were mostly more negative than the measured ones. This layer's mean shift is negative from the blank and positive from the stack with no layer, so the calculation doesn't show which way it moves a threshold.", "threshold_shift_of_all_cells_V": {"mean": -0.012, "standard_error": 0.068, "cells": 128, "mean_from_the_stack_with_no_layer": 0.201}, "r2SCAN": {"vacuum_step_hafnia_less_silica_eV": -1.792, "slab_gap_eV": 4.054, "highest_filled_state_shares": {"Si": 0.0, "O": 0.96, "Hf": 0.04, "Tm": 0.0}, "lowest_empty_state_shares": {"Si": 0.01, "O": 0.43, "Hf": 0.56, "Tm": 0.0}, "threshold_shift_V": -0.423, "largest_force_left_eV_per_angstrom": 0.056, "dopants": {"Tm": {"effective_coordination_number": 4.31, "oxygen_bond_angstrom": 2.176, "share_of_its_oxygens_on_Si": 0.71, "share_of_its_oxygens_on_Hf": 0.43}}, "Si_O_Si_bridges": 38, "oxygens_on_one_Si": 20, "O_O_bonds": 0}, "structure_from_the_learned_potentials": {"cell_angstrom": [10.5, 10.5, 28.0], "elements": "Si O Si Si Si O O Si O O Si O O O O O Si O Si O O O O Si O Si Si O O O O Si O O O Si Si Si O O O Si Si Si Si O Si O O O O O O Si O O Si O O O O O O O O O Si O O Si O O Hf Hf O O O O Hf O Hf O O O O O O O Hf O O O O Hf Hf O O O Hf Hf O O Hf Hf O O O Hf O O O O O O O Hf Hf O Hf O O O O O O O O Hf O Hf O Hf Hf O O Hf O Hf O Hf O Hf Hf O Tm O O O Tm O Tm O Tm O", "tags": "0001010000011000011101010110001101000011101101101010110000110100111010112122212111221112112122221221222122112211222122111122111212112112212211111111111111", "positions_angstrom": [[4.517, 4.554, 6.225], [3.075, 4.313, 6.918], [4.161, 9.939, 6.242], [5.311, 7.896, 13.226], [8.043, 7.101, 6.308], [3.947, 0.683, 10.33], [4.951, 3.144, 5.569], [3.866, 0.668, 8.723], [1.1, 3.578, 8.585], [8.564, 9.489, 8.674], [5.426, 1.963, 6.586], [7.573, 10.34, 10.874], [7.905, 9.938, 13.445], [9.339, 2.092, 8.313], [1.422, 2.11, 6.478], [8.844, 5.83, 5.711], [1.598, 0.598, 7.059], [7.536, 7.784, 10.589], [2.672, 0.859, 11.363], [9.88, 8.896, 10.922], [9.036, 8.365, 6.37], [6.104, 1.253, 12.571], [6.899, 2.22, 7.151], [6.599, 7.689, 16.104], [2.257, 0.732, 8.537], [8.134, 3.293, 15.77], [8.419, 9.105, 10.24], [7.51, 6.721, 7.805], [4.508, 1.939, 7.94], [8.569, 0.456, 6.417], [0.562, 8.32, 13.234], [0.851, 8.694, 11.615], [5.689, 4.797, 7.332], [4.67, 2.899, 13.97], [2.621, 10.382, 6.023], [6.006, 6.187, 8.104], [9.541, 4.578, 6.427], [8.461, 1.982, 6.932], [5.666, 0.74, 18.356], [5.857, 6.007, 9.69], [1.649, 2.901, 14.574], [9.264, 9.726, 7.206], [4.758, 1.416, 13.474], [2.044, 4.311, 15.175], [1.624, 3.633, 7.032], [1.657, 10.098, 11.373], [6.852, 10.331, 12.326], [5.227, 0.574, 5.771], [7.688, 5.355, 11.624], [0.638, 4.596, 6.168], [0.557, 4.492, 12.453], [5.017, 7.252, 7.384], [7.785, 6.798, 16.804], [6.697, 6.443, 11.017], [9.304, 4.631, 8.06], [4.519, 5.859, 5.234], [5.155, 7.275, 5.757], [0.322, 10.137, 7.251], [6.409, 7.654, 14.481], [5.532, 6.699, 12.173], [6.736, 7.377, 5.373], [0.812, 5.384, 15.178], [4.384, 8.617, 5.336], [4.37, 9.854, 7.882], [1.689, 7.377, 11.243], [9.941, 3.336, 10.542], [0.569, 2.995, 11.711], [8.979, 3.137, 5.91], [8.988, 4.086, 16.933], [10.008, 3.449, 8.946], [3.388, 0.851, 12.812], [3.168, 5.162, 14.343], [3.627, 2.951, 21.246], [9.712, 5.96, 16.307], [8.87, 1.54, 20.76], [3.629, 1.579, 22.72], [1.88, 4.069, 20.944], [2.098, 0.165, 18.156], [0.128, 2.955, 21.241], [7.395, 2.832, 19.102], [3.87, 10.288, 18.718], [5.206, 2.445, 16.58], [5.376, 1.541, 20.76], [3.625, 6.839, 22.691], [2.075, 8.345, 16.676], [3.22, 5.789, 18.703], [7.762, 1.867, 16.518], [1.882, 9.326, 20.932], [5.499, 2.869, 18.501], [10.45, 1.83, 12.639], [7.128, 4.4, 22.764], [0.072, 1.667, 16.796], [3.624, 4.397, 22.766], [0.131, 8.209, 21.212], [5.376, 5.547, 22.33], [8.876, 4.066, 20.949], [5.184, 7.234, 16.726], [3.633, 9.635, 22.75], [8.88, 0.285, 22.338], [3.254, 9.362, 15.31], [5.375, 4.067, 20.954], [0.13, 4.399, 22.759], [7.13, 8.206, 21.216], [1.965, 4.094, 18.498], [0.127, 6.839, 22.684], [5.373, 6.794, 20.738], [4.406, 9.798, 16.881], [1.816, 7.321, 18.421], [5.385, 9.324, 20.935], [1.88, 6.799, 20.734], [9.89, 10.31, 15.22], [0.722, 5.713, 17.871], [7.125, 1.581, 22.721], [0.132, 9.637, 22.75], [0.13, 1.58, 22.711], [9.185, 2.036, 18.296], [3.632, 8.207, 21.214], [7.125, 6.839, 22.692], [0.205, 1.567, 14.601], [6.914, 7.949, 19.064], [9.893, 8.083, 16.563], [9.116, 6.341, 14.399], [8.872, 6.796, 20.734], [7.134, 9.636, 22.755], [5.616, 4.786, 17.88], [3.556, 2.921, 19.113], [1.827, 0.152, 15.268], [1.879, 5.547, 22.322], [7.058, 4.243, 15.045], [7.125, 2.953, 21.247], [0.248, 3.068, 19.083], [8.63, 8.511, 18.185], [8.877, 5.547, 22.325], [3.695, 8.281, 19.072], [9.223, 10.434, 18.149], [5.383, 0.285, 22.339], [1.883, 1.543, 20.758], [6.07, 0.565, 16.402], [8.88, 9.324, 20.933], [1.883, 0.285, 22.336], [3.797, 8.001, 13.861], [0.544, 10.118, 16.92], [5.176, 6.546, 18.621], [5.632, 9.238, 12.412], [4.947, 4.261, 15.45], [9.161, 2.97, 14.556], [0.101, 8.24, 19.026], [1.951, 2.324, 11.142], [9.204, 8.596, 14.287], [2.7, 4.017, 16.646], [8.861, 4.689, 13.142], [4.904, 0.294, 14.724], [1.726, 6.328, 13.062], [7.16, 9.204, 16.513]]}, "structure_after_r2SCAN": {"cell_angstrom": [10.5, 10.5, 28.0], "elements": "Si O Si Si Si O O Si O O Si O O O O O Si O Si O O O O Si O Si Si O O O O Si O O O Si Si Si O O O Si Si Si Si O Si O O O O O O Si O O Si O O O O O O O O O Si O O Si O O Hf Hf O O O O Hf O Hf O O O O O O O Hf O O O O Hf Hf O O O Hf Hf O O Hf Hf O O O Hf O O O O O O O Hf Hf O Hf O O O O O O O O Hf O Hf O Hf Hf O O Hf O Hf O Hf O Hf Hf O Tm O O O Tm O Tm O Tm O", "tags": "0001010000011000011101010110001101000011101101101010110000110100111010112122212111221112112122221221222122112211222122111122111212112112212211111111111111", "positions_angstrom": [[4.517, 4.554, 6.225], [3.075, 4.313, 6.918], [4.161, 9.939, 6.242], [5.384, 8.207, 13.215], [8.043, 7.101, 6.308], [3.981, 0.787, 10.322], [4.951, 3.144, 5.569], [3.866, 0.668, 8.723], [1.1, 3.578, 8.585], [8.564, 9.489, 8.674], [5.426, 1.963, 6.586], [7.663, 10.529, 10.831], [8.007, 10.301, 13.422], [9.339, 2.092, 8.313], [1.422, 2.11, 6.478], [8.844, 5.83, 5.711], [1.598, 0.598, 7.059], [7.568, 7.939, 10.641], [2.749, 1.118, 11.357], [9.933, 9.084, 10.935], [9.036, 8.365, 6.37], [6.191, 1.546, 12.451], [6.899, 2.22, 7.151], [6.689, 8.111, 16.081], [2.257, 0.732, 8.537], [8.288, 3.683, 15.746], [8.46, 9.24, 10.257], [7.51, 6.721, 7.805], [4.508, 1.939, 7.94], [8.569, 0.456, 6.417], [0.677, 8.616, 13.217], [0.924, 8.982, 11.6], [5.689, 4.797, 7.332], [4.84, 3.25, 13.869], [2.621, 10.382, 6.023], [6.006, 6.187, 8.104], [9.541, 4.578, 6.427], [8.461, 1.982, 6.932], [5.769, 1.221, 18.343], [5.87, 6.112, 9.71], [1.824, 3.319, 14.581], [9.264, 9.726, 7.206], [4.888, 1.751, 13.403], [2.175, 4.736, 15.184], [1.624, 3.633, 7.032], [1.674, 10.412, 11.409], [6.949, 10.62, 12.281], [5.227, 0.574, 5.771], [7.666, 5.533, 11.668], [0.638, 4.596, 6.168], [0.682, 4.787, 12.353], [5.017, 7.252, 7.384], [7.855, 7.205, 16.784], [6.69, 6.617, 11.029], [9.304, 4.631, 8.06], [4.519, 5.859, 5.234], [5.155, 7.275, 5.757], [0.322, 10.137, 7.251], [6.489, 7.979, 14.462], [5.547, 6.972, 12.186], [6.736, 7.377, 5.373], [0.938, 5.797, 15.15], [4.384, 8.617, 5.336], [4.37, 9.854, 7.882], [1.798, 7.699, 11.204], [9.98, 3.462, 10.547], [0.681, 3.262, 11.673], [8.979, 3.137, 5.91], [9.09, 4.507, 16.919], [10.008, 3.449, 8.946], [3.49, 1.176, 12.797], [3.306, 5.549, 14.331], [3.708, 3.485, 21.226], [9.815, 6.382, 16.29], [8.951, 2.074, 20.74], [3.71, 2.113, 22.7], [1.96, 4.603, 20.924], [2.191, 0.62, 18.171], [0.209, 3.488, 21.221], [7.472, 3.329, 19.083], [3.969, 10.773, 18.703], [5.321, 2.893, 16.534], [5.456, 2.074, 20.74], [3.705, 7.373, 22.671], [2.168, 8.793, 16.671], [3.308, 6.272, 18.703], [7.871, 2.286, 16.506], [1.963, 9.86, 20.912], [5.587, 3.355, 18.453], [10.62, 2.141, 12.682], [7.208, 4.933, 22.744], [0.174, 2.092, 16.813], [3.704, 4.931, 22.746], [0.211, 8.743, 21.192], [5.456, 6.081, 22.31], [8.956, 4.6, 20.929], [5.255, 7.755, 16.727], [3.714, 10.169, 22.73], [8.961, 0.818, 22.318], [3.368, 9.776, 15.301], [5.456, 4.601, 20.934], [0.21, 4.933, 22.739], [7.211, 8.74, 21.196], [2.054, 4.573, 18.49], [0.207, 7.373, 22.664], [5.454, 7.328, 20.718], [4.484, 10.29, 16.874], [1.908, 7.789, 18.418], [5.465, 9.858, 20.915], [1.96, 7.333, 20.714], [10.088, 10.683, 15.201], [0.815, 6.186, 17.858], [7.205, 2.115, 22.701], [0.212, 10.17, 22.73], [0.21, 2.114, 22.691], [9.268, 2.502, 18.296], [3.712, 8.74, 21.194], [7.205, 7.373, 22.672], [0.403, 1.966, 14.634], [6.992, 8.453, 19.042], [9.976, 8.48, 16.567], [9.232, 6.713, 14.38], [8.952, 7.329, 20.715], [7.215, 10.17, 22.735], [5.705, 5.275, 17.855], [3.66, 3.433, 19.105], [1.999, 0.611, 15.319], [1.96, 6.081, 22.303], [7.234, 4.607, 14.961], [7.205, 3.487, 21.227], [0.316, 3.569, 19.073], [8.724, 8.965, 18.168], [8.958, 6.081, 22.305], [3.783, 8.773, 19.058], [9.28, 10.89, 18.14], [5.463, 0.819, 22.319], [1.964, 2.076, 20.738], [6.168, 0.999, 16.391], [8.96, 9.858, 20.913], [1.963, 0.819, 22.316], [3.886, 8.372, 13.863], [0.647, 10.543, 16.95], [5.262, 7.032, 18.598], [5.738, 9.527, 12.39], [5.112, 4.647, 15.323], [9.353, 3.355, 14.574], [0.21, 8.765, 19.003], [2.058, 2.588, 11.088], [9.327, 8.984, 14.289], [2.802, 4.464, 16.663], [8.976, 5.014, 13.13], [5.059, 0.678, 14.687], [1.851, 6.646, 13.006], [7.261, 9.632, 16.448]]}, "notes_on_the_results": {"known_limit": "Where our DFT code holds a lanthanide's 4f shell in the core, it uses pslibrary's PAW files with an added f projector. That projector was set by agreement with VASP, so a repeat in VASP isn't wholly independent. "}, "run_times": ["melt and quench of 2 cells with the learned potential PET-MAD, 64 runs (154 atoms): 1,906 to 5,126 s each on 4 vCPUs (AMD EPYC, Intel Xeon).", "r²SCAN relaxation in our DFT code, 128 runs (154 atoms): 114 to 823 s each on 16 vCPUs (AMD EPYC, Intel Xeon).", "HSE06 single point in our DFT code, 4 runs (154 atoms): 477 to 564 s each on 16 vCPUs (AMD EPYC)."]}